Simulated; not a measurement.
{"property": "binding energies and charge levels of a defect pair", "host": "diamond", "formula": "C", "space_group": "Fd-3m", "defect": "As on a site of C next to B on a site of C", "symbol": "As_C–B_C", "method": "The defects' values and the gaps are calculated by DFT, and not measured. The main ones are the hybrid HSE06's, with r²SCAN's beside them where those were obtained. The program is the DFT code, a plane-wave PAW code, at 420 eV, with one mean-value k-point in each supercell. In every functional the cell is held at r²SCAN's lattice, and the host's sites and the distances between them are r²SCAN's. At each charge r²SCAN relaxed many starts in the small cell (sites, bonds made or broken, spins and random moves), and the best of those in the main cell. HSE06 then relaxed the best few at the charges that might be stable, with further starts where a carrier might settle on one atom. In the main cell the lowest states' energies add r²SCAN's change from that k-point to a 2×2×2 mesh. Charged cells have Kumagai and Oba's correction (Phys. Rev. B 89, 195205), by our own code, with the static permittivity. Band edges are the perfect crystal's in the same functional, a hybrid's from a coarse mesh plus r²SCAN's change to a fine one, and they aren't shifted to the measured gap. As a check of the size, r²SCAN's lowest structures were relaxed again in the large cell. There is no spin–orbit coupling, dispersion term or vibrational energy. Each run's spin is collinear and fixed. Open shells with no net spin were tried only on dangling bonds in a covalent crystal, or where some moments had turned over by themselves. Holes on separate anions were mostly tried only with parallel spins, so their net spin is undecided.", "known_error": "Against 60 measured levels of pairs, most of them in Si and none a deep one in an oxide, this method's HSE06 missed by 0.09 eV on average and by at most 0.42, so close levels or spins may be in the wrong order, and 14 of the 60 came out metastable or at or beyond a band's edge. Against 18 measured binding energies HSE06 missed by 0.21 eV on average and by at most 0.74, nearly always binding too strongly. Other functionals' values weren't checked against measurements. Levels in wide-gap oxides and nitrides are probably less sure, since they move with the share of exact exchange. The large cell moved about 95% of r²SCAN's levels and bindings by 0.09 eV or less, though it tends to move a layered host's further. Searching 61 defects again, with three times the random moves, found a lower state in HSE06 for 5 of them, by 0.2 to 0.5 eV, and at 7 of 183 stable charges.", "definitions": "The two parts are nearest neighbours of their kinds of site, and an interstitial lies beside its partner or on an atom beside it. A binding energy is the separate parts' energy less the pair's, so it's positive where they attract. At a fixed charge the parts share it in the cheapest way that their counted states allow, which may leave a hole (h⁺) or an electron (e⁻) to the crystal. At a given Fermi level each has its own stable charge, and electrons come and go at that level. A neutral defect is the lowest of its neutral state and its charged ones with their carriers given to the crystal, at the band's edge or self-trapped. Each charge has the lowest sites, shape and spin that were found for it, so a level may join states on unlike sites. Levels are thermodynamic. Stable charges, structures and unlabelled values are HSE06's. A level at or just beyond an edge is of a localised state, and may lie inside the real gap, above all where HSE06's is too narrow. Another functional's values are for the same charges, from its own valence band, and may lie outside its own gap. They're left out where no such state was obtained in it, or its lowest isn't counted. A state isn't counted if a carrier has over 30% of its weight spread on the far half of the atoms, so shallow, hydrogen-like levels are missing, and such a donor or acceptor shows as charged across the gap. Nor is one in which the host breaks down at an extreme charge, by joining its anions with more holes than the parts bring or by further atoms leaving their sites, though most that have a milder charge's shape do count, as do most pairs with v_O at +2. Such states weren't searched in full. A state's energy is its cell's less the perfect cell's, with its electrons exchanged at the valence band's top and no reservoir for its atoms. Its nearest atoms are in Å from its middle. An atom's moment is the spin in its share of the cell, which can be a neighbour's dangling bond's. A small v is a vacancy.", "notes_with_values_in_HSE06_unless_they_name_another_method": ["Some of these results are doubtful; see the notes after them."], "band_gap_eV": {"HSE06": 5.3, "r2SCAN": 4.36}, "binding_energies": {"at_fixed_charge": [{"reaction": "As_C(+1) + B_C(-1) → As_C–B_C(0)", "binding_eV": {"HSE06": 0.97, "r2SCAN": 0.94, "r2SCAN_in_the_large_cell": 0.95}}], "by_fermi_level_in_HSE06": [{"fermi_level": "the valence band's top", "reaction": "As_C(+1) + B_C(-1) → As_C–B_C(0)", "binding_eV": {"HSE06": 0.97}}, {"fermi_level": "mid-gap", "reaction": "As_C(+1) + B_C(-1) → As_C–B_C(0)", "binding_eV": {"HSE06": 0.97}}, {"fermi_level": "the conduction band's bottom", "reaction": "As_C(0) + B_C(-1) → As_C–B_C(0) + e⁻", "binding_eV": {"HSE06": 0.76}}], "between_neutral_defects_in_HSE06": {"binding_eV": {"HSE06": 6.06}, "with_their_carriers_in_the_crystal": ["B_C(-1)"]}, "further_apart_in_r2SCAN": {"charge": 0, "about": "Some pairings beyond nearest neighbours, on the nearest pair's kinds of site, each relaxed once at its spin, with no search. A negative energy means that it's bound more strongly.", "pairings": [{"sites_apart_Å": 2.52, "energy_above_the_nearest_pair_eV": {"r2SCAN": -0.15}}, {"sites_apart_Å": 2.95, "energy_above_the_nearest_pair_eV": {"r2SCAN": -0.01}}, {"sites_apart_Å": 3.56, "energy_above_the_nearest_pair_eV": {"r2SCAN": 0.2}}]}}, "stable_charges_in_HSE06": [0], "charge_transition_levels": [], "parts_alone": {"As_C": {"stable_charges_in_HSE06": [1, 0], "charge_transition_levels": [{"transition": "(+1/0)", "above_valence_band_eV": {"HSE06": 5.09, "r2SCAN": 4.33, "r2SCAN_in_the_large_cell": 4.23}, "below_conduction_band_in_HSE06_eV": 0.21}]}, "B_C": {"stable_charges_in_HSE06": [-1], "charge_transition_levels": []}}, "states": [{"method": "HSE06", "charge": 1, "stable_for_fermi_levels_eV": null, "net_spin_μB": 1, "structure": "One As lies on a 4-fold site of C, with 3 C at 1.77 Å and 1 B at 1.81 Å. One B lies 0.30 Å from a 4-fold site of C, with 3 C at 1.55 Å and 1 As at 1.81 Å. Those two atoms are 1.81 Å apart. No atom near it has a moment of 0.1 μB.", "energy_eV": {"HSE06": -4504.457}, "of_which_Kumagai_Oba_correction_eV": 0.405}, {"method": "HSE06, with r²SCAN's change to the finer mesh in its energy", "charge": 0, "stable_for_fermi_levels_eV": [0.0, 5.3], "net_spin_μB": 0, "structure": "One As lies on a 4-fold site of C, with 3 C at 1.77 Å and 1 B at 1.78 Å. One B lies on a 4-fold site of C, with 3 C at 1.55 Å and 1 As at 1.78 Å. Those two atoms are 1.78 Å apart.", "energy_eV": {"HSE06": -4504.719}, "of_which_Kumagai_Oba_correction_eV": 0, "nearest_atoms": ["As 0.51 -0.51 0.51", "B -0.51 0.51 -0.51", "C 0.55 1.31 -1.31", "C -1.31 -0.55 -1.31", "C -1.31 1.31 0.55", "C -0.48 -1.55 1.55", "C 1.55 0.48 1.55", "C 1.55 -1.55 -0.48"]}], "search": {"charges_tried": [-2, -1, 0, 1, 2], "r2SCAN_relaxations_in_the_small_cell": 155, "r2SCAN_relaxations_in_the_main_cell": 5, "HSE06_relaxations": 2}, "host_crystal": {"lattice": "relaxed in r²SCAN", "primitive_cell_Å": ["0.0000 1.7800 -1.7800", "-1.7800 -1.7800 0.0000", "0.0000 1.7800 1.7800"], "atoms_Å": ["C -1.3350 0.4450 -1.3350", "C -0.4450 1.3350 1.3350"], "static_permittivity_in_r2SCAN_xx_yy_zz": [5.8, 5.8, 5.8], "supercells": {"small": {"atoms": 96, "nearest_image_Å": 8.7}, "main": {"atoms": 216, "nearest_image_Å": 10.7, "matrix": [[-3, 0, 3], [-3, 0, -3], [-3, -6, -3]], "k_point": [0.23, -0.23, -0.25]}, "large": {"atoms": 512, "nearest_image_Å": 14.2}}}, "notes_on_the_results": {"notes_with_values_in_HSE06_unless_they_name_another_method": ["B_C(0) has a state whose carrier is too diffuse for this cell (32% of it is on the far half of the atoms), which isn't counted. As the cell gives it, it would be stable by up to 0.30 eV, so a level near that band may be missing."]}, "run_times": ["search of many r²SCAN relaxations, four at a time, in the small cell, 9 runs (96 atoms): 183 to 575 s each on 16 vCPUs (AMD EPYC).", "r²SCAN relaxation, in the main cell, 9 runs: 29 to 120 s each on 8 vCPUs (AMD EPYC, Intel Xeon).", "HSE06 band edges, in the primitive cell (2 atoms): 8 s on 32 vCPUs (AMD EPYC).", "r²SCAN band edges, in the primitive cell, 2 runs (2 atoms): 6 to 27 s each on 32 vCPUs (AMD EPYC).", "HSE06 relaxation, in the main cell, 3 runs: 4 to 10 s each on one H100.", "r²SCAN single point, in the main cell on 2×2×2 k-points, 8 runs: 32 to 85 s each on 16 vCPUs (AMD EPYC).", "r²SCAN single point, in the main cell, 2 runs: 27 to 56 s each on 8 vCPUs (AMD EPYC).", "r²SCAN relaxation, in the large cell: 44 s on 32 vCPUs (AMD EPYC).", "r²SCAN relaxation, in the large cell: 6 s on one H100."]}